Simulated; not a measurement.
{"formula": "Nb5Sb", "space_group": "Cmmm", "property": "electric field gradients and quadrupole couplings", "method": {"name": "r²SCAN", "program": "dft", "known_error": "In our tests on 74 crystals, 83 quadrupole couplings of various elements lay typically 10% from the measured ones, and within 25% four times in five, though small ones can be far off."}, "notes": ["The gradients are for atoms at rest. Vzz is the tensor's principal value of largest size. A coupling is the size of eQVzz/h, for the isotope's tabulated quadrupole moment Q (Stone, IAEA, INDC(NDS)-0833, 2021). A site's number counts its element's sites in the structure's order.", "Spin–orbit coupling is left out, which can move the gradients at and beside Sb. In our tests it moved some heavy elements' by next to nothing, and Bi's in Bi₂Se₃ by over half."], "caution": "Some of these results are doubtful; see the notes after them.", "values": {"sites": {"Nb1": {"Vzz_1e21_V_per_m2": -9.01, "asymmetry": 0.08, "isotope": "93Nb", "quadrupole_coupling_size_MHz": 69.7, "highest_NQR_line_MHz": 11.6}, "Nb2": {"Vzz_1e21_V_per_m2": -7.41, "asymmetry": 0.04, "isotope": "93Nb", "quadrupole_coupling_size_MHz": 57.4, "highest_NQR_line_MHz": 9.56}, "Nb3": {"Vzz_1e21_V_per_m2": -3.84, "asymmetry": 0.32, "isotope": "93Nb", "quadrupole_coupling_size_MHz": 29.7, "highest_NQR_line_MHz": 4.92}, "Sb": {"Vzz_1e21_V_per_m2": 2.61, "asymmetry": 0.46, "Vzz_axis": "along b", "isotope": "121Sb", "quadrupole_coupling_size_MHz": 34.3, "highest_NQR_line_MHz": 9.9}}}, "structure": {"cell": {"a": 4.584, "b": 13.74, "c": 3.522}, "sites": [["Nb", "2a", 0, 0, 0], ["Nb", "4i", 0, 0.3275, 0], ["Nb", "4j", 0, 0.162, 0.5], ["Sb", "2c", 0.5, 0, 0.5]], "relaxed_in": "r²SCAN", "starting_structure": "a calculated one from the Alexandria database"}, "ground_state": {"method": "r²SCAN", "program": "dft", "energy_above_hull_meV_per_atom": 80, "magnetic_order": "none"}, "notes_on_the_results": {"notes": ["By Löwdin's projections, Sb's p orbital along the axis of Vzz holds 1.19 electrons, and the two across it 1.17 each on average. These counts move charge from anions to cations, so they compare only between sites with like neighbours, and to about 0.03 electron. In our tests an imbalance of under 0.2 electron followed the gradient poorly.", "At Nb1, Nb2 and Nb3, a coarser mesh of k-points may change the gradient by up to a quarter, or by 0.04 × 10²¹ V/m² where it is small."]}, "run_times": {"this_property": ["r²SCAN single point with electric field gradients (6 atoms, 3,600 k-points): 16 s on 16 vCPUs (AMD EPYC).", "r²SCAN single point with electric field gradients (6 atoms, 1,728 k-points): 26 s on 4 vCPUs (AMD EPYC).", "r²SCAN single point (6 atoms, 756 k-points): 23 s on 4 vCPUs (AMD EPYC).", "Together these used 7.5 vCPU-minutes."]}}